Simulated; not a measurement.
{"material": "amorphous Sr₂Tb₂O₅ on GaN", "family": "amorphous insulators on GaN and silicon carbide", "design": {"channel": "GaN", "host": "Tb", "guest": "Sr", "share": 0.5, "nitrogen": 0}, "what": "one cell of amorphous Sr₂Tb₂O₅", "formula": "Sr22Tb22O55", "method": "Quenched from the melt with the learned potential PET-MAD, which also gave the vibrations, and relaxed with its cell in r²SCAN (our DFT code). The gap with vibrations is from one snapshot, so its difference from the gap at rest is noisy. A gap is at Γ. It passes over one filled level for every 20 anions, and up to as many empty ones that are spread over fewer than ten atoms. The optical permittivity is from r²SCAN in VASP.", "check_against_measurements": {"summary": "Barriers for holes were compared with 18 photoemission values from three groups, mostly of simple oxides on GaN. A change of insulator within one group's values was 0.63 eV off, against 1.03 eV for predicting no change, but among the metal oxides alone it was hardly better than predicting no change. Barriers for electrons failed the same check (1.6 eV off, no better than no change), and oxynitrides, the interface's own dipole and the other properties are unchecked.", "properties": {"barrier for holes": {"bar": "missed, with an error in a change of 0.63 eV, where 0.5 was allowed and predicting no change gives 1.03", "least_change_taken_as_resolved": "0.65 eV"}}, "failed": {"barrier for electrons": "an error in a change of 1.63 eV, against a bar of 0.50 and 1.60 for predicting no change"}}, "known_limit": "Against 12 measured cases on GaN and SiC, ten of this method's conduction edges were within about 0.8 eV, as often high as low. MgO's was about 3 eV too low, and that of an oxide of Al and Ti 1.5 eV too high. So a change in the barrier for electrons between insulators was no better than predicting none. Where our DFT code holds a lanthanide's 4f shell in the core, it uses pslibrary's PAW files with an added f projector. That projector was set by agreement with VASP, so a repeat in VASP isn't wholly independent.", "caveats": ["The learned potential treated Tb as Y. DFT has Tb with its 4f shell in the core, so the edges leave out any 4f levels.", "By our own rule, a cell is partly crystallised if its cations' strongest Bragg peak is over half a perfect crystal's. Glassy ones have 0.15 to 0.4 of it, and some lie between.", "The hybrid's gaps of these glasses can miss those of real films by about 2 eV either way. Silica's is 9.9 eV against a measured 8.9 (Afanas'ev and Stesmans, 2000), and MgO's barriers on GaN are 2.3 eV for holes and 0.1 for electrons, against a measured 1.2 and 2.8 (Supardan and colleagues, 2019)."], "quench_ps": 13.8, "partly_crystallised": false, "density_g_cm3": 6.006, "optical_permittivity_zz": 3.487, "gap_ev": {"r2scan": 3.232, "hse06": 4.199, "dielectric_dependent_pbe0": 5.245, "dielectric_dependent_pbe0_with_vibrations": 4.845}, "cations": {"Sr": {"anions_around": 5.545, "median_bond_angstrom": 2.529}, "Tb": {"anions_around": 5.727, "median_bond_angstrom": 2.278}}, "largest_force_left_ev_angstrom": 0.033, "structure_from_learned_potential": {"lattice_angstrom": [[11.978, 0.0, 0.0], [0.0, 11.978, 0.0], [0.0, 0.0, 11.978]], "sites_fractional": [["Sr", 0.0199, 0.2926, 0.6419], ["O", 0.3242, 0.2317, 0.7791], ["O", 0.5732, 0.5566, 0.776], ["Tb", 0.9887, 0.2065, 0.0651], ["Sr", 0.7475, 0.7901, 0.4745], ["Tb", 0.7303, 0.4747, 0.708], ["Tb", 0.4751, 0.9555, 0.4502], ["Sr", 0.219, 0.7768, 0.5079], ["O", 0.3861, 0.1141, 0.3875], ["O", 0.9618, 0.3888, 0.4666], ["O", 0.7041, 0.0341, 0.7758], ["Sr", 0.0841, 0.2753, 0.3556], ["O", 0.0992, 0.6691, 0.8431], ["Tb", 0.2097, 0.3358, 0.8767], ["O", 0.1291, 0.1597, 0.5148], ["Tb", 0.5599, 0.9552, 0.714], ["Sr", 0.2087, 0.0256, 0.2745], ["O", 0.729, 0.4761, 0.3347], ["Sr", 0.9547, 0.7472, 0.7318], ["Tb", 0.4652, 0.082, 0.2075], ["O", 0.9968, 0.6618, 0.1048], ["O", 0.6618, 0.3463, 0.8579], ["Tb", 0.2682, 0.8751, 0.7616], ["O", 0.1167, 0.1783, 0.9281], ["Tb", 0.9559, 0.5746, 0.466], ["Sr", 0.5388, 0.2594, 0.4137], ["Tb", 0.6739, 0.6425, 0.9146], ["O", 0.8073, 0.2747, 0.0978], ["Tb", 0.4822, 0.6896, 0.6954], ["Sr", 0.8679, 0.4425, 0.1969], ["Sr", 0.5744, 0.5627, 0.1971], ["O", 0.6035, 0.0046, 0.326], ["Tb", 0.204, 0.5779, 0.725], ["O", 0.4557, 0.4499, 0.3291], ["Sr", 0.5862, 0.5632, 0.4532], ["Sr", 0.8134, 0.7067, 0.176], ["O", 0.8998, 0.0912, 0.9595], ["Sr", 0.7352, 0.1333, 0.2251], ["O", 0.7881, 0.5805, 0.5572], ["O", 0.732, 0.5224, 0.0619], ["Sr", 0.971, 0.526, 0.921], ["O", 0.4542, 0.6917, 0.088], ["O", 0.0833, 0.6321, 0.5821], ["O", 0.0983, 0.8967, 0.6861], ["O", 0.0194, 0.1315, 0.2297], ["Tb", 0.0295, 0.0211, 0.8498], ["Sr", 0.3205, 0.1274, 0.5954], ["O", 0.5959, 0.79, 0.8139], ["O", 0.5401, 0.0789, 0.574], ["O", 0.0932, 0.4294, 0.7758], ["Tb", 0.071, 0.7288, 0.2746], ["Tb", 0.3787, 0.3407, 0.1714], ["Tb", 0.6508, 0.3542, 0.0354], ["O", 0.0224, 0.3911, 0.0669], ["O", 0.228, 0.6445, 0.0678], ["Tb", 0.3647, 0.5634, 0.9734], ["Sr", 0.4827, 0.3646, 0.7517], ["O", 0.4034, 0.9034, 0.2677], ["O", 0.3219, 0.1619, 0.1352], ["O", 0.346, 0.7175, 0.8172], ["O", 0.8665, 0.9578, 0.5013], ["O", 0.9516, 0.8584, 0.9032], ["O", 0.8185, 0.5996, 0.8174], ["O", 0.7421, 0.2123, 0.4081], ["O", 0.9113, 0.7329, 0.3606], ["O", 0.5526, 0.9921, 0.0759], ["Sr", 0.4786, 0.8465, 0.96], ["O", 0.9587, 0.1053, 0.6987], ["Sr", 0.309, 0.0964, 0.9423], ["Sr", 0.7679, 0.936, 0.963], ["O", 0.3343, 0.9228, 0.5872], ["Sr", 0.7548, 0.1008, 0.5773], ["O", 0.8219, 0.3224, 0.6594], ["Sr", 0.9282, 0.9612, 0.3097], ["O", 0.4108, 0.9746, 0.8159], ["O", 0.101, 0.9002, 0.3998], ["O", 0.6073, 0.3982, 0.5702], ["Tb", 0.098, 0.7804, 0.9937], ["O", 0.7872, 0.9187, 0.1821], ["O", 0.49, 0.4455, 0.0524], ["Tb", 0.0358, 0.0045, 0.557], ["O", 0.2679, 0.4132, 0.036], ["O", 0.6366, 0.7225, 0.315], ["O", 0.5548, 0.2443, 0.1897], ["O", 0.3247, 0.4753, 0.8167], ["Tb", 0.1431, 0.4974, 0.1487], ["O", 0.0444, 0.5429, 0.304], ["O", 0.1588, 0.8518, 0.1623], ["Sr", 0.2839, 0.5067, 0.4164], ["O", 0.3468, 0.6141, 0.5881], ["O", 0.1879, 0.9324, 0.9138], ["Sr", 0.797, 0.1986, 0.824], ["O", 0.5618, 0.8184, 0.5719], ["O", 0.2273, 0.3839, 0.2679], ["Tb", 0.6118, 0.865, 0.2022], ["O", 0.6748, 0.7677, 0.0436], ["Tb", 0.3202, 0.76, 0.1905], ["Tb", 0.78, 0.3694, 0.4754], ["O", 0.2433, 0.6795, 0.3293]]}, "structure_after_r2scan": {"lattice_angstrom": [[12.246, -0.179, -0.012], [-0.179, 12.128, 0.405], [-0.012, 0.405, 11.751]], "sites_fractional": [["Sr", 0.0259, 0.283, 0.6773], ["O", 0.3212, 0.2394, 0.7797], ["O", 0.5713, 0.5721, 0.7514], ["Tb", 0.9761, 0.2051, 0.0565], ["Sr", 0.7604, 0.787, 0.4629], ["Tb", 0.729, 0.486, 0.7141], ["Tb", 0.4755, 0.9539, 0.4488], ["Sr", 0.2104, 0.7839, 0.4941], ["O", 0.4003, 0.1158, 0.3755], ["O", 0.9715, 0.383, 0.5105], ["O", 0.6922, 0.0312, 0.7796], ["Sr", 0.0602, 0.2943, 0.3714], ["O", 0.0972, 0.6768, 0.8322], ["Tb", 0.213, 0.3385, 0.8823], ["O", 0.1473, 0.1751, 0.5181], ["Tb", 0.5469, 0.9587, 0.7141], ["Sr", 0.22, 0.1116, 0.3041], ["O", 0.7866, 0.4656, 0.3683], ["Sr", 0.9533, 0.7516, 0.7117], ["Tb", 0.4783, 0.086, 0.1959], ["O", 0.9733, 0.6332, 0.0911], ["O", 0.6466, 0.3613, 0.8645], ["Tb", 0.2599, 0.865, 0.7687], ["O", 0.1063, 0.1763, 0.9141], ["Tb", 0.9461, 0.5616, 0.47], ["Sr", 0.5571, 0.2381, 0.421], ["Tb", 0.6589, 0.6471, 0.9054], ["O", 0.8038, 0.2757, 0.0876], ["Tb", 0.4696, 0.7067, 0.6753], ["Sr", 0.8683, 0.4444, 0.1857], ["Sr", 0.5519, 0.5955, 0.1774], ["O", 0.6113, 0.0115, 0.3272], ["Tb", 0.2001, 0.5818, 0.7171], ["O", 0.4673, 0.4546, 0.3205], ["Sr", 0.6229, 0.5416, 0.4378], ["Sr", 0.8065, 0.7063, 0.1682], ["O", 0.8911, 0.0888, 0.9515], ["Sr", 0.7682, 0.1215, 0.2453], ["O", 0.7958, 0.5993, 0.5647], ["O", 0.7175, 0.5294, 0.0748], ["Sr", 0.9666, 0.52, 0.905], ["O", 0.4191, 0.7078, 0.085], ["O", 0.0737, 0.6427, 0.5771], ["O", 0.1056, 0.9092, 0.6797], ["O", 0.9994, 0.1439, 0.2348], ["Tb", 0.0179, 0.0199, 0.8441], ["Sr", 0.3259, 0.1249, 0.6158], ["O", 0.5741, 0.7911, 0.8131], ["O", 0.5247, 0.0844, 0.572], ["O", 0.0986, 0.4347, 0.7805], ["Tb", 0.0675, 0.6737, 0.2482], ["Tb", 0.391, 0.344, 0.1763], ["Tb", 0.6438, 0.3651, 0.0467], ["O", 0.0245, 0.3819, 0.0514], ["O", 0.2042, 0.6331, 0.0818], ["Tb", 0.3463, 0.5766, 0.9722], ["Sr", 0.4763, 0.3857, 0.7557], ["O", 0.4185, 0.8984, 0.2625], ["O", 0.3338, 0.1666, 0.1253], ["O", 0.3385, 0.7088, 0.8134], ["O", 0.89, 0.9387, 0.4859], ["O", 0.9381, 0.8558, 0.8955], ["O", 0.8091, 0.6127, 0.823], ["O", 0.7581, 0.1954, 0.4324], ["O", 0.9284, 0.7171, 0.3441], ["O", 0.5703, 0.9989, 0.0699], ["Sr", 0.4822, 0.8581, 0.9658], ["O", 0.9453, 0.0949, 0.6833], ["Sr", 0.2908, 0.0924, 0.9406], ["Sr", 0.7627, 0.9355, 0.9614], ["O", 0.3599, 0.8796, 0.6005], ["Sr", 0.7677, 0.0505, 0.5815], ["O", 0.8373, 0.343, 0.7059], ["Sr", 0.9783, 0.9314, 0.2818], ["O", 0.3926, 0.9828, 0.8121], ["O", 0.1382, 0.9498, 0.4038], ["O", 0.627, 0.3877, 0.5769], ["Tb", 0.0759, 0.7719, 0.9855], ["O", 0.7935, 0.915, 0.1906], ["O", 0.486, 0.4668, 0.0454], ["Tb", 0.0451, 0.0176, 0.544], ["O", 0.2733, 0.4091, 0.0404], ["O", 0.6495, 0.7131, 0.3111], ["O", 0.5578, 0.2536, 0.1912], ["O", 0.3202, 0.48, 0.8182], ["Tb", 0.1463, 0.4643, 0.147], ["O", 0.041, 0.4962, 0.3023], ["O", 0.1199, 0.8346, 0.1612], ["Sr", 0.3022, 0.5063, 0.4121], ["O", 0.3383, 0.6126, 0.5809], ["O", 0.1747, 0.9255, 0.9182], ["Sr", 0.7631, 0.2039, 0.84], ["O", 0.5867, 0.8442, 0.5658], ["O", 0.2354, 0.3571, 0.2793], ["Tb", 0.6185, 0.8729, 0.2104], ["O", 0.6549, 0.7659, 0.0469], ["Tb", 0.2964, 0.7831, 0.1876], ["Tb", 0.7952, 0.3421, 0.5129], ["O", 0.2386, 0.6776, 0.3272]]}, "run_times": ["r²SCAN and HSE06 on the channel's crystal in our DFT code (4 atoms): 11 s on 16 vCPUs (Intel Xeon).", "melt, quench and vibrations of the glass with PET-MAD, 6 runs (99 atoms): 619 to 832 s each on 4 vCPUs (Intel Xeon).", "r²SCAN relaxation of the glass in our DFT code, 6 runs (99 atoms): 246 to 941 s each on 16 vCPUs (Intel Xeon).", "levels of the glass in our DFT code, once with HSE06 and twice with dielectric-dependent PBE0, 6 runs (99 atoms): 425 to 1,172 s each on 16 vCPUs (Intel Xeon).", "melt and quench of the insulator on the channel with PET-MAD, 10 runs (276 atoms): 856 to 1,496 s each on 16 vCPUs (AMD EPYC, Intel Xeon).", "r²SCAN relaxation of the stack in our DFT code, 10 runs (366 atoms): 678 to 2,124 s each on 16 vCPUs (Intel Xeon)."]}